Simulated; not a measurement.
{"formula": "Sc2CrTeO8", "space_group": "Cmmm", "property": "phonon spectrum", "method": {"name": "harmonic phonons by finite displacements in r²SCAN", "program": "The DFT code for the forces and phonopy 4.13 for the interpolation, with our own scripts for the force constants and sums", "known_error": "In our tests of r²SCAN on magnetic insulators, mostly with a U, the highest optical frequency at Γ, without any longitudinal shift, was typically 1% from the measured one and at worst 35% (17 crystals), and the entropy, which lacks the spins' part, up to 22% too low (4)."}, "notes": ["The force constants are from frozen waves at 6 distinct wavevectors, on a superlattice that is at least 9 Å across.", "The LO–TO splitting is from Born charges and ε∞ found by perturbation theory with PBEsol+U, on the crystal as relaxed in PBEsol+U, with a U of 2.8 eV on Cr, so the longitudinal modes and the highest frequency are less sure than the rest.", "The optical frequencies at Γ are without the shift of the longitudinal modes.", "On a superlattice under 10 Å across the displacements may be off by 5% or more, since it has few of the long waves on which they rest.", "The sums over the modes are given whether or not the crystal survives to each temperature, and leave out anharmonicity, thermal expansion and the spins' part.", "An instability between the calculated wavevectors could be missed, as could a weak one to a uniform strain.", "The Debye temperature is that of a Debye spectrum with the same mean frequency, and can lie far from the usual one, which rests on the sound waves.", "The dispersion's lines are in the reciprocal axes of the conventional cell, and run from Γ up to the wave that doubles the primitive cell. A point with * is interpolated, which is least sure for the lowest branches, and can make a real mode imaginary. At ζ = 0 the longitudinal modes have their shift for that direction. On a superlattice under 10 Å across, a low mode with * can be off by half or more, as one was in our test of HfVGe.", "Wavevectors q are in the reciprocal axes of the conventional cell.", "The values leave out spin–orbit coupling.", "The remaining notes are on the crystal's structure and ground state.", "r²SCAN can choose the wrong magnetic order, or give one to a crystal that really has none."], "caution": "The crystal's structure or ground state is in some doubt; see the notes after the results.", "structure": {"cell": {"a": 6.495, "b": 6.762, "c": 6.156}, "sites": [["Sc", "4k", 0, 0, 0.2443], ["Cr", "2b", 0.5, 0, 0], ["Te", "2c", 0.5, 0, 0.5], ["O", "4g", 0.2166, 0, 0], ["O", "4h", 0.2075, 0, 0.5], ["O", "8n", 0, 0.316, 0.2559]], "relaxed_in": "r²SCAN", "starting_structure": "a calculated one from the Alexandria database"}, "values": {"has_imaginary_modes": false, "highest_frequency_cm-1": 825, "optical_frequencies_at_gamma_cm-1": [122, 166, 188, 195, 201, 251, 265, 270, 277, 281, 302, 326, 328, 334, 335, 388, 402, 416, 444, 448, 453, 461, 472, 495, 537, 542, 582, 589, 653, 676, 681, 697, 787], "highest_longitudinal_frequency_at_gamma_cm-1": 809, "frequencies_at_zone_boundary_cm-1": {"q = (0, 0, 1/2)": [63, 119, 126, 146, 177, 203, 211, 239, 245, 254, 256, 265, 275, 282, 326, 327, 374, 375, 386, 403, 407, 415, 451, 456, 489, 495, 500, 553, 574, 620, 638, 660, 674, 706, 732, 764], "q = (1, 0, 0)": [88, 89, 106, 123, 154, 189, 199, 217, 227, 237, 256, 274, 293, 303, 312, 343, 352, 352, 368, 397, 430, 450, 451, 458, 460, 497, 500, 517, 529, 536, 599, 672, 687, 710, 734, 798], "q = (1, 0, 1/2)": [99, 136, 140, 156, 193, 204, 223, 227, 231, 231, 235, 249, 286, 319, 327, 332, 336, 341, 400, 400, 417, 427, 448, 472, 485, 486, 497, 515, 523, 545, 589, 669, 709, 725, 734, 768], "q = (1/2, 1/2, 0)": [122, 153, 159, 164, 169, 170, 185, 200, 220, 248, 257, 285, 300, 312, 314, 320, 345, 350, 394, 401, 416, 439, 440, 475, 487, 494, 503, 532, 560, 616, 626, 658, 674, 678, 782, 809], "q = (1/2, 1/2, 1/2)": [152, 157, 164, 179, 187, 193, 198, 217, 239, 244, 244, 254, 293, 325, 326, 338, 342, 357, 361, 368, 412, 443, 449, 457, 485, 494, 507, 528, 560, 605, 627, 669, 706, 724, 746, 760]}, "dispersion_cm-1": {"(ζ, 0, 0)": {"ζ = 0": [0, 0, 0, 122, 166, 188, 195, 201, 251, 265, 274, 281, 302, 327, 328, 334, 335, 352, 388, 402, 416, 446, 448, 453, 472, 495, 537, 542, 582, 589, 613, 653, 681, 697, 787, 809], "ζ = 1/2*": [96, 120, 153, 170, 173, 182, 191, 219, 226, 242, 271, 289, 301, 315, 322, 337, 344, 345, 383, 393, 422, 440, 448, 475, 484, 491, 493, 548, 565, 590, 593, 649, 683, 711, 776, 825], "ζ = 1": [88, 89, 106, 123, 154, 189, 199, 217, 227, 237, 256, 274, 293, 303, 312, 343, 352, 352, 368, 397, 430, 450, 451, 458, 460, 497, 500, 517, 529, 536, 599, 672, 687, 710, 734, 798]}, "(0, ζ, 0)": {"ζ = 0": [0, 0, 0, 122, 166, 188, 195, 201, 265, 270, 277, 281, 302, 324, 327, 334, 335, 364, 388, 402, 416, 444, 448, 461, 472, 472, 495, 537, 542, 589, 653, 676, 681, 697, 712, 787], "ζ = 1/2*": [52, 74, 147, 154, 155, 170, 183, 191, 238, 251, 262, 275, 289, 303, 322, 336, 346, 350, 380, 406, 413, 449, 454, 463, 464, 484, 507, 519, 526, 611, 625, 672, 674, 681, 735, 792], "ζ = 1": [88, 89, 106, 123, 154, 189, 199, 217, 227, 237, 256, 274, 293, 303, 312, 343, 352, 352, 368, 397, 430, 450, 451, 458, 460, 497, 500, 517, 529, 536, 599, 672, 687, 710, 734, 798]}, "(0, 0, ζ)": {"ζ = 0": [0, 0, 0, 122, 166, 188, 198, 201, 251, 265, 270, 277, 281, 302, 327, 328, 335, 368, 402, 416, 444, 448, 453, 461, 467, 495, 537, 542, 582, 589, 637, 653, 676, 681, 716, 787], "ζ = 1/4*": [39, 72, 122, 143, 153, 164, 230, 237, 248, 250, 252, 261, 267, 309, 335, 340, 355, 357, 385, 411, 429, 440, 448, 462, 475, 497, 514, 547, 578, 610, 637, 655, 675, 694, 722, 778], "ζ = 1/2": [63, 119, 126, 146, 177, 203, 211, 239, 245, 254, 256, 265, 275, 282, 326, 327, 374, 375, 386, 403, 407, 415, 451, 456, 489, 495, 500, 553, 574, 620, 638, 660, 674, 706, 732, 764]}}, "density_of_states": {"bin_width_cm-1": 50, "percent_of_modes": [0, 1, 6, 11, 10, 8, 10, 9, 7, 11, 6, 4, 4, 5, 4, 3, 1]}, "mean_frequency_cm-1": 394, "mean_frequency_by_element_cm-1": {"Sc": 280, "Cr": 310, "Te": 250, "O": 451}, "debye_temperature_of_the_mean_frequency_K": 755, "widest_gap_cm-1": 0, "zero_point_energy_meV_per_atom": 73.2, "vibrational_free_energy_meV_per_atom": {"50 K": 73, "100 K": 72, "200 K": 66, "298 K": 53, "600 K": -22, "1000 K": -176}, "vibrational_entropy_J_per_K_mol_atoms": {"50 K": 0.5, "100 K": 2.8, "200 K": 9.6, "298 K": 16.1, "600 K": 30.7, "1000 K": 42.8}, "isochoric_heat_capacity_J_per_K_mol_atoms": {"50 K": 1.5, "100 K": 6.0, "200 K": 13.9, "298 K": 18.3, "600 K": 22.9, "1000 K": 24.2}, "isochoric_specific_heat_at_298_K_J_per_g_K": 0.552, "mean_on_site_force_constant_N_per_m": {"Sc": 250, "Cr": 356, "Te": 667, "O": 222}, "rms_displacement_along_one_axis_at_298_K_Å": {"Sc": 0.065, "Cr": 0.058, "Te": 0.051, "O": 0.075}, "rms_displacement_along_one_axis_at_0_K_Å": {"Sc": 0.041, "Cr": 0.036, "Te": 0.027, "O": 0.054}, "rms_displacement_by_axis_at_298_K_Å": {"Sc": {"a": 0.067, "b": 0.071, "c": 0.055}, "Cr": {"a": 0.053, "b": 0.065, "c": 0.055}, "Te": {"a": 0.049, "b": 0.057, "c": 0.047}, "O": {"a": 0.074, "b": 0.082, "c": 0.067}}}, "ground_state": {"method": "r²SCAN", "program": "dft", "energy_above_hull_meV_per_atom": 76, "magnetic_order": "antiferromagnetic"}, "notes_on_the_results": {"notes": ["The zone's boundary is listed only where a wave doubles the cell. The softest mode there has 59% of its kinetic energy on Te, 21% on Sc and 20% on O, and moves the atoms mostly along b. Te moves furthest.", "The spectrum has no gap wider than 6 cm⁻¹.", "The forces are those of its calculated antiferromagnetic order at 0 K.", "The remaining notes are on the crystal's structure and ground state.", "Without a U, the gap in r²SCAN of a compound with moments on an open d shell can be several times too narrow."]}, "run_times": {"this_property": ["r²SCAN single point, 55 runs (spin-polarised): from 24 s (24 atoms, 240 k-points) to 4.7 min (48 atoms, 120 k-points) on 16 vCPUs (AMD EPYC), summing to 2.1 h.", "PBEsol+U single point, 4 runs (24 atoms, spin-polarised): from 9 s (3×3×3 k-mesh, light settings) to 13 s (32 k-points) on 4 vCPUs (AMD EPYC), summing to 43 s.", "PBEsol+U single point, 2 runs (24 atoms, spin-polarised): 7 s (147 k-points) and 12 s (192 k-points) on 16 vCPUs (AMD EPYC).", "PBEsol+U search for the lowest filling of the orbitals, 2 runs (24 atoms, 16 k-points, spin-polarised, light settings): 12 to 61 s each on 4 vCPUs (AMD EPYC).", "PBEsol+U relaxation (24 atoms, 72 k-points, spin-polarised, 5 steps): 12 s on 16 vCPUs (AMD EPYC).", "PBEsol+U single point with band energies, 2 runs (24 atoms, 147 k-points, spin-polarised): 14 s (bands at 34 k-points) and 22 s (bands at 97 k-points) on 16 vCPUs (AMD EPYC).", "PBEsol+U DFPT permittivity and Born charges with their ground state (24 atoms, 147 k-points, further k-points of its own for the field's response, spin-polarised): 96 s on 16 vCPUs (AMD EPYC).", "phonopy, phonon spectrum and thermal properties from given force constants (12 atoms): 3 s on 4 vCPUs (AMD EPYC).", "phonopy, phonon density of states from given force constants (12 atoms): 2 s on 4 vCPUs (AMD EPYC).", "phonopy, phonon dispersion from given force constants (12 atoms): 1 s on 4 vCPUs (AMD EPYC).", "Together these used 35 vCPU-hours."]}}